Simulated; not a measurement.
{"series": "dissociative adsorption, as the face changes (reaction: N₂H₄(g) → NH₂* + NH₂*; crystal: InN; cover of the other sites: none)", "what_changes": "the face", "about": "These values are gathered from the members' own records, and the series may have further members that aren't given here. A pair of members is compared in the methods that have both. The methods disagree on it if two put it in opposite orders, each by more than any stated margin, and it's otherwise too close to tell if one is within that margin. Signs are counted likewise. A percentage is null where the mean size is within the margin. Agreement between methods doesn't show that they're right.", "quantities": [{"quantity": "the barrier from the lowest earlier minimum on the surface to the saddle, in eV", "methods_and_checks": ["Plane-wave PAW DFT on slabs in the DFT code, with no zero-point terms. A learned potential proposed the structures, r²SCAN+rVV10 converged them, and any other method is a single point on those. This sort of step missed our check against measurements. Against 3 measured activation energies of hydrides' and HCl's sticking on Si(001) and Ge(001), with zero-point terms added and the lowest of our mechanisms for each, r²SCAN+rVV10 was off by 0.33 eV on average (98% of their mean size), and too low in each. On the same structures the error was 0.26 eV (77%) in HSE06-D3(BJ), 0.21 eV (62%) in rev-vdW-DF2, 0.19 eV (57%) in RPBE. An apparent activation energy of sticking is only a rough measure of the saddle's energy from the gas. RPBE has no dispersion term, so can put a state that dispersion binds, as it does a large adsorbed molecule, far too high. The methods' agreement is therefore also counted without it."], "members": [{"member": "(000-1)-2×2 with metal adatoms, at an adatom and the nearest rest atom (bare In and bare N)", "r²SCAN+rVV10": 1.24, "HSE06-D3(BJ)": 1.58, "rev-vdW-DF2": 1.18, "RPBE": 1.23}, {"member": "(0001)-2×2 with metal adatoms, at an adatom and the nearest rest atom (bare In and bare In)", "note": "Its own record lists a doubt. In its lowest product a bond of the surface's own has opened. In its lowest product a fragment is also bonded to a further atom of the surface, and other members may have missed such a form. The program warned of one of its states in HSE06-D3(BJ).", "r²SCAN+rVV10": 1.06, "HSE06-D3(BJ)": 1.48, "rev-vdW-DF2": 1.03, "RPBE": 1.02}, {"member": "(10-10), at two bonded surface atoms (bare In and bare N)", "note": "In its lowest product a fragment is also bonded to a further atom of the surface, and other members may have missed such a form.", "r²SCAN+rVV10": 1.88, "HSE06-D3(BJ)": 2.28, "rev-vdW-DF2": 1.8, "RPBE": 1.75}, {"member": "(11-20), at two bonded surface atoms (bare In and bare N)", "note": "Its own record lists a doubt.", "r²SCAN+rVV10": 3.43, "HSE06-D3(BJ)": 3.77, "rev-vdW-DF2": 3.02, "RPBE": 3.04}], "agreement": {"margin": 0.03, "all methods but RPBE": {"on_each_member's_sign": {"agree": 4, "disagree": 0}, "on_each_pair's_order": {"agree": 6, "disagree": 0}}, "all methods": {"on_each_member's_sign": {"agree": 4, "disagree": 0}, "on_each_pair's_order": {"agree": 6, "disagree": 0}}, "HSE06-D3(BJ) against r²SCAN+rVV10": {"on_each_member's_sign": {"agree": 4, "disagree": 0}, "on_each_pair's_order": {"agree": 6, "disagree": 0}, "mean_difference": 0.375, "mean_absolute_difference_as_percent_of_the_mean_size": 19.7, "mean_absolute_difference_in_changes_between_members_as_percent_of_their_mean_size": 3.9}, "rev-vdW-DF2 against r²SCAN+rVV10": {"on_each_member's_sign": {"agree": 4, "disagree": 0}, "on_each_pair's_order": {"agree": 6, "disagree": 0}, "mean_difference": -0.145, "mean_absolute_difference_as_percent_of_the_mean_size": 7.6, "mean_absolute_difference_in_changes_between_members_as_percent_of_their_mean_size": 15.0}, "RPBE against r²SCAN+rVV10": {"on_each_member's_sign": {"agree": 4, "disagree": 0}, "on_each_pair's_order": {"agree": 6, "disagree": 0}, "mean_difference": -0.143, "mean_absolute_difference_as_percent_of_the_mean_size": 7.5, "mean_absolute_difference_in_changes_between_members_as_percent_of_their_mean_size": 15.9}}}, {"quantity": "the largest rise on the whole way from the reactants to the products, any desorption included, in eV", "methods_and_checks": ["Plane-wave PAW DFT on slabs in the DFT code, with no zero-point terms. A learned potential proposed the structures, r²SCAN+rVV10 converged them, and any other method is a single point on those. This sort of step missed our check against measurements. Against 3 measured activation energies of hydrides' and HCl's sticking on Si(001) and Ge(001), with zero-point terms added and the lowest of our mechanisms for each, r²SCAN+rVV10 was off by 0.33 eV on average (98% of their mean size), and too low in each. On the same structures the error was 0.26 eV (77%) in HSE06-D3(BJ), 0.21 eV (62%) in rev-vdW-DF2, 0.19 eV (57%) in RPBE. An apparent activation energy of sticking is only a rough measure of the saddle's energy from the gas. RPBE has no dispersion term, so can put a state that dispersion binds, as it does a large adsorbed molecule, far too high. The methods' agreement is therefore also counted without it."], "members": [{"member": "(000-1)-2×2 with metal adatoms, at an adatom and the nearest rest atom (bare In and bare N)", "r²SCAN+rVV10": 1.24, "HSE06-D3(BJ)": 1.58, "rev-vdW-DF2": 1.18, "RPBE": 1.23}, {"member": "(0001)-2×2 with metal adatoms, at an adatom and the nearest rest atom (bare In and bare In)", "note": "Its own record lists a doubt. In its lowest product a bond of the surface's own has opened. In its lowest product a fragment is also bonded to a further atom of the surface, and other members may have missed such a form. The program warned of one of its states in HSE06-D3(BJ).", "r²SCAN+rVV10": 1.06, "HSE06-D3(BJ)": 1.48, "rev-vdW-DF2": 1.03, "RPBE": 1.02}, {"member": "(10-10), at two bonded surface atoms (bare In and bare N)", "note": "In its lowest product a fragment is also bonded to a further atom of the surface, and other members may have missed such a form.", "r²SCAN+rVV10": 1.88, "HSE06-D3(BJ)": 2.28, "rev-vdW-DF2": 1.8, "RPBE": 1.75}, {"member": "(11-20), at two bonded surface atoms (bare In and bare N)", "note": "Its own record lists a doubt.", "r²SCAN+rVV10": 3.43, "HSE06-D3(BJ)": 3.77, "rev-vdW-DF2": 3.02, "RPBE": 3.04}], "agreement": {"margin": 0.03, "all methods but RPBE": {"on_each_member's_sign": {"agree": 4, "disagree": 0}, "on_each_pair's_order": {"agree": 6, "disagree": 0}}, "all methods": {"on_each_member's_sign": {"agree": 4, "disagree": 0}, "on_each_pair's_order": {"agree": 6, "disagree": 0}}, "HSE06-D3(BJ) against r²SCAN+rVV10": {"on_each_member's_sign": {"agree": 4, "disagree": 0}, "on_each_pair's_order": {"agree": 6, "disagree": 0}, "mean_difference": 0.375, "mean_absolute_difference_as_percent_of_the_mean_size": 19.7, "mean_absolute_difference_in_changes_between_members_as_percent_of_their_mean_size": 3.9}, "rev-vdW-DF2 against r²SCAN+rVV10": {"on_each_member's_sign": {"agree": 4, "disagree": 0}, "on_each_pair's_order": {"agree": 6, "disagree": 0}, "mean_difference": -0.145, "mean_absolute_difference_as_percent_of_the_mean_size": 7.6, "mean_absolute_difference_in_changes_between_members_as_percent_of_their_mean_size": 15.0}, "RPBE against r²SCAN+rVV10": {"on_each_member's_sign": {"agree": 4, "disagree": 0}, "on_each_pair's_order": {"agree": 6, "disagree": 0}, "mean_difference": -0.143, "mean_absolute_difference_as_percent_of_the_mean_size": 7.5, "mean_absolute_difference_in_changes_between_members_as_percent_of_their_mean_size": 15.9}}}, {"quantity": "the saddle's energy from the gas, in eV", "methods_and_checks": ["Plane-wave PAW DFT on slabs in the DFT code, with no zero-point terms. A learned potential proposed the structures, r²SCAN+rVV10 converged them, and any other method is a single point on those. This sort of step missed our check against measurements. Against 3 measured activation energies of hydrides' and HCl's sticking on Si(001) and Ge(001), with zero-point terms added and the lowest of our mechanisms for each, r²SCAN+rVV10 was off by 0.33 eV on average (98% of their mean size), and too low in each. On the same structures the error was 0.26 eV (77%) in HSE06-D3(BJ), 0.21 eV (62%) in rev-vdW-DF2, 0.19 eV (57%) in RPBE. An apparent activation energy of sticking is only a rough measure of the saddle's energy from the gas. RPBE has no dispersion term, so can put a state that dispersion binds, as it does a large adsorbed molecule, far too high. The methods' agreement is therefore also counted without it."], "members": [{"member": "(000-1)-2×2 with metal adatoms, at an adatom and the nearest rest atom (bare In and bare N)", "r²SCAN+rVV10": -0.28, "HSE06-D3(BJ)": 0.03, "rev-vdW-DF2": -0.12, "RPBE": 0.49}, {"member": "(0001)-2×2 with metal adatoms, at an adatom and the nearest rest atom (bare In and bare In)", "note": "Its own record lists a doubt. In its lowest product a bond of the surface's own has opened. In its lowest product a fragment is also bonded to a further atom of the surface, and other members may have missed such a form. The program warned of one of its states in HSE06-D3(BJ).", "r²SCAN+rVV10": -0.85, "HSE06-D3(BJ)": -0.53, "rev-vdW-DF2": -0.89, "RPBE": -0.34}, {"member": "(10-10), at two bonded surface atoms (bare In and bare N)", "note": "In its lowest product a fragment is also bonded to a further atom of the surface, and other members may have missed such a form.", "r²SCAN+rVV10": -0.04, "HSE06-D3(BJ)": 0.46, "rev-vdW-DF2": 0.06, "RPBE": 0.72}, {"member": "(11-20), at two bonded surface atoms (bare In and bare N)", "note": "Its own record lists a doubt.", "r²SCAN+rVV10": 1.37, "HSE06-D3(BJ)": 1.78, "rev-vdW-DF2": 1.17, "RPBE": 1.99}], "agreement": {"margin": 0.03, "all methods but RPBE": {"on_each_member's_sign": {"agree": 2, "disagree": 1, "too_close_to_tell": 1}, "on_each_pair's_order": {"agree": 6, "disagree": 0}}, "all methods": {"on_each_member's_sign": {"agree": 2, "disagree": 2}, "on_each_pair's_order": {"agree": 6, "disagree": 0}}, "HSE06-D3(BJ) against r²SCAN+rVV10": {"on_each_member's_sign": {"agree": 2, "disagree": 1, "too_close_to_tell": 1}, "on_each_pair's_order": {"agree": 6, "disagree": 0}, "mean_difference": 0.385, "mean_absolute_difference_as_percent_of_the_mean_size": 60.6, "mean_absolute_difference_in_changes_between_members_as_percent_of_their_mean_size": 9.6}, "rev-vdW-DF2 against r²SCAN+rVV10": {"on_each_member's_sign": {"agree": 3, "disagree": 1}, "on_each_pair's_order": {"agree": 6, "disagree": 0}, "mean_difference": 0.005, "mean_absolute_difference_as_percent_of_the_mean_size": 19.7, "mean_absolute_difference_in_changes_between_members_as_percent_of_their_mean_size": 17.7}, "RPBE against r²SCAN+rVV10": {"on_each_member's_sign": {"agree": 2, "disagree": 2}, "on_each_pair's_order": {"agree": 6, "disagree": 0}, "mean_difference": 0.665, "mean_absolute_difference_as_percent_of_the_mean_size": 104.7, "mean_absolute_difference_in_changes_between_members_as_percent_of_their_mean_size": 13.3}}}, {"quantity": "the adsorption energy, in eV", "methods_and_checks": ["Plane-wave PAW DFT on slabs in the DFT code, with no zero-point terms. A learned potential proposed the structures, r²SCAN+rVV10 converged them, and any other method is a single point on those. This sort of step missed our check against measurements. Against 3 measured activation energies of hydrides' and HCl's sticking on Si(001) and Ge(001), with zero-point terms added and the lowest of our mechanisms for each, r²SCAN+rVV10 was off by 0.33 eV on average (98% of their mean size), and too low in each. On the same structures the error was 0.26 eV (77%) in HSE06-D3(BJ), 0.21 eV (62%) in rev-vdW-DF2, 0.19 eV (57%) in RPBE. An apparent activation energy of sticking is only a rough measure of the saddle's energy from the gas. RPBE has no dispersion term, so can put a state that dispersion binds, as it does a large adsorbed molecule, far too high. The methods' agreement is therefore also counted without it."], "members": [{"member": "(000-1)-2×2 with metal adatoms, at an adatom and the nearest rest atom (bare In and bare N)", "r²SCAN+rVV10": -1.52, "HSE06-D3(BJ)": -1.54, "rev-vdW-DF2": -1.3, "RPBE": -0.74}, {"member": "(0001)-2×2 with metal adatoms, at an adatom and the nearest rest atom (bare In and bare In)", "note": "Its own record lists a doubt. In its adsorbed state a bond of the surface's own has already changed. In its lowest product a bond of the surface's own has opened. In its lowest product a fragment is also bonded to a further atom of the surface, and other members may have missed such a form. The program warned of one of its states in HSE06-D3(BJ).", "r²SCAN+rVV10": -1.92, "HSE06-D3(BJ)": -2.02, "rev-vdW-DF2": -1.92, "RPBE": -1.35}, {"member": "(10-10), at two bonded surface atoms (bare In and bare N)", "note": "In its lowest product a fragment is also bonded to a further atom of the surface, and other members may have missed such a form.", "r²SCAN+rVV10": -1.92, "HSE06-D3(BJ)": -1.81, "rev-vdW-DF2": -1.74, "RPBE": -1.03}, {"member": "(11-20), at two bonded surface atoms (bare In and bare N)", "note": "Its own record lists a doubt.", "r²SCAN+rVV10": -2.06, "HSE06-D3(BJ)": -1.99, "rev-vdW-DF2": -1.85, "RPBE": -1.05}], "agreement": {"margin": 0.03, "all methods but RPBE": {"on_each_member's_sign": {"agree": 4, "disagree": 0}, "on_each_pair's_order": {"agree": 4, "disagree": 1, "too_close_to_tell": 1}}, "all methods": {"on_each_member's_sign": {"agree": 4, "disagree": 0}, "on_each_pair's_order": {"agree": 3, "disagree": 1, "too_close_to_tell": 2}}, "HSE06-D3(BJ) against r²SCAN+rVV10": {"on_each_member's_sign": {"agree": 4, "disagree": 0}, "on_each_pair's_order": {"agree": 4, "disagree": 0, "too_close_to_tell": 2}, "mean_difference": 0.015, "mean_absolute_difference_as_percent_of_the_mean_size": 4.0, "mean_absolute_difference_in_changes_between_members_as_percent_of_their_mean_size": 44.4}, "rev-vdW-DF2 against r²SCAN+rVV10": {"on_each_member's_sign": {"agree": 4, "disagree": 0}, "on_each_pair's_order": {"agree": 4, "disagree": 1, "too_close_to_tell": 1}, "mean_difference": 0.152, "mean_absolute_difference_as_percent_of_the_mean_size": 8.2, "mean_absolute_difference_in_changes_between_members_as_percent_of_their_mean_size": 42.6}, "RPBE against r²SCAN+rVV10": {"on_each_member's_sign": {"agree": 4, "disagree": 0}, "on_each_pair's_order": {"agree": 3, "disagree": 1, "too_close_to_tell": 2}, "mean_difference": 0.812, "mean_absolute_difference_as_percent_of_the_mean_size": 43.8, "mean_absolute_difference_in_changes_between_members_as_percent_of_their_mean_size": 88.3}}}, {"quantity": "the reaction energy, in eV", "methods_and_checks": ["Plane-wave PAW DFT on slabs in the DFT code, with no zero-point terms. A learned potential proposed the structures, r²SCAN+rVV10 converged them, and any other method is a single point on those. This sort of step missed our check against measurements. Against 3 measured activation energies of hydrides' and HCl's sticking on Si(001) and Ge(001), with zero-point terms added and the lowest of our mechanisms for each, r²SCAN+rVV10 was off by 0.33 eV on average (98% of their mean size), and too low in each. On the same structures the error was 0.26 eV (77%) in HSE06-D3(BJ), 0.21 eV (62%) in rev-vdW-DF2, 0.19 eV (57%) in RPBE. An apparent activation energy of sticking is only a rough measure of the saddle's energy from the gas. RPBE has no dispersion term, so can put a state that dispersion binds, as it does a large adsorbed molecule, far too high. The methods' agreement is therefore also counted without it."], "members": [{"member": "(000-1)-2×2 with metal adatoms, at an adatom and the nearest rest atom (bare In and bare N)", "r²SCAN+rVV10": -2.46, "HSE06-D3(BJ)": -2.6, "rev-vdW-DF2": -2.18, "RPBE": -1.78}, {"member": "(0001)-2×2 with metal adatoms, at an adatom and the nearest rest atom (bare In and bare In)", "note": "Its own record lists a doubt. In its lowest product a bond of the surface's own has opened. In its lowest product a fragment is also bonded to a further atom of the surface, and other members may have missed such a form. The program warned of one of its states in HSE06-D3(BJ).", "r²SCAN+rVV10": -4.04, "HSE06-D3(BJ)": -3.9, "rev-vdW-DF2": -3.62, "RPBE": -2.92}, {"member": "(10-10), at two bonded surface atoms (bare In and bare N)", "note": "In its lowest product a fragment is also bonded to a further atom of the surface, and other members may have missed such a form.", "r²SCAN+rVV10": -2.52, "HSE06-D3(BJ)": -2.35, "rev-vdW-DF2": -2.32, "RPBE": -1.71}, {"member": "(11-20), at two bonded surface atoms (bare In and bare N)", "note": "Its own record lists a doubt.", "r²SCAN+rVV10": -1.69, "HSE06-D3(BJ)": -1.57, "rev-vdW-DF2": -1.5, "RPBE": -0.83}], "agreement": {"margin": 0.03, "all methods but RPBE": {"on_each_member's_sign": {"agree": 4, "disagree": 0}, "on_each_pair's_order": {"agree": 5, "disagree": 1}}, "all methods": {"on_each_member's_sign": {"agree": 4, "disagree": 0}, "on_each_pair's_order": {"agree": 5, "disagree": 1}}, "HSE06-D3(BJ) against r²SCAN+rVV10": {"on_each_member's_sign": {"agree": 4, "disagree": 0}, "on_each_pair's_order": {"agree": 5, "disagree": 1}, "mean_difference": 0.0725, "mean_absolute_difference_as_percent_of_the_mean_size": 5.3, "mean_absolute_difference_in_changes_between_members_as_percent_of_their_mean_size": 13.4}, "rev-vdW-DF2 against r²SCAN+rVV10": {"on_each_member's_sign": {"agree": 4, "disagree": 0}, "on_each_pair's_order": {"agree": 6, "disagree": 0}, "mean_difference": 0.272, "mean_absolute_difference_as_percent_of_the_mean_size": 10.2, "mean_absolute_difference_in_changes_between_members_as_percent_of_their_mean_size": 10.8}, "RPBE against r²SCAN+rVV10": {"on_each_member's_sign": {"agree": 4, "disagree": 0}, "on_each_pair's_order": {"agree": 5, "disagree": 1}, "mean_difference": 0.868, "mean_absolute_difference_as_percent_of_the_mean_size": 32.4, "mean_absolute_difference_in_changes_between_members_as_percent_of_their_mean_size": 19.3}}}]}